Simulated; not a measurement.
{"subject": "A step of wet etching: the Sn–O bond of Sn(OH)₃–OSi(OH)₃, attacked in water by H₃O⁺ (hydrolysis), with 3 further water molecules", "context": "The cluster is a free molecule that stands for one site of a silicate of Sn, with no lattice to hold it. A metal starts with at most four neighbours here, fewer than it has in many solids, and so may react far more easily than its film. Its levels include its uptake of water, which is taken to be fast, so they aren't like for like with a nonmetal's. It can take up only the case's own few waters, which it shares with any second metal, so it may still have too few. The etchant is met in acid baths. Clusters and etchants are crossed systematically, so this needn't be a workable etch, and one step's rate isn't a film's etch rate.", "cluster_smiles": "O[Si](O)(O)[O:2][Sn:1]([OH])([OH])[OH]", "etchant_smiles": "[OH3+:3]", "numbered_atoms": "1 is the centre, 2 leaves it, and 3 or an atom like it attacks. Protons on N, O, S and halogens are free to move, so the names are of the starting forms.", "total_charge": 1, "method": {"search": "A learned potential (OrbMol-v2), with a correction for the solvent that we fitted to DFT, searched at random for the complexes, intermediates and saddles, with protons passing directly or by way of the other molecules. It kept only paths on which the named etchant breaks the named bond, though a water may bind the centre too, and which leave the cluster's other bonds whole. So an attack by another of the molecules, on another bond or on a capping group may be faster. It also left out structures with a further bridge to a metal, which can be much lower. Most of that search ran on a quicker network that we taught to copy the potential, which then refined the lowest. A second search tried more of the waters on each metal, and other ways of sharing them and their protons, at the minima and saddles of the likelier paths, and a third did so again at those that then seemed to decide the barrier. DFT converged those that seemed clearly lower, and ωB97M-V chose among them. B3LYP-D4 binds each of a metal's ligands about 10 kJ/mol more weakly than ωB97M-V. That, and its liking for H₃O⁺, were then allowed for in choosing those forms, the paths and the side wells. All structures are closed shells, so no path by way of radicals, or of the solid's own electrons and holes, was searched.", "structures_and_vibrations": "B3LYP-D4 in PySCF, in a C-PCM continuum of water with SMD's radii (but at least 2 Å for metals), then converged the lowest candidates, followed each saddle downhill to both its ends by relaxations in short steps, and gave the vibrations, by differences of its forces. Its basis is def2-SVP on H to F, and def2-TZVP on heavier atoms without the main groups' f functions, with diffuse functions on N, chalcogens and halogens. Every structure, vibration and energy here is from DFT or beyond. ", "energies": "Final energies are single points by PySCF, in the def2-TZVPD basis with density fitting, in SMD's continuum of water at 25 °C, with SMD18's radii for Br and I and at least 2 Å for each metal. Elements past Kr have def2's scalar-relativistic core potentials, and there is no other relativity, no spin–orbit coupling and no counterpoise correction. The second continuum is C-PCM, with 1.2 times the van der Waals radii (1.32 Å for H, and at least 2.4 Å for metals) and no surface tensions. The values in a vacuum are on the same structures. There most ions with two or more negative charges don't bind their last electrons, which only the basis holds in. CCSD(T) is a composite estimate of its basis limit in a vacuum, with ωB97M-V's solvation energy added: Hartree–Fock in quadruple zeta, MP2's correlation extrapolated from triple and quadruple zeta (both by PySCF), and Psi4's DLPNO-CCSD(T) less its local MP2 in triple zeta, with its normal cut-offs, but for a tight one on pairs and looser ones on triples. The bases are jun-cc-pV(n+d)Z for H, B to F and Al to Cl, cc-pwCVnZ for the d block, and aug-cc-pwCVnZ less its highest diffuse shell for the heavier p block, with core potentials from Cu on. The d block's outer cores and the heavier p block's d shells are correlated, and other cores are frozen. On 14 small reactions of ours, the local approximation was 0.014 eV (0.6% of their mean size) from canonical CCSD(T) on average, and at most 0.04 eV (3%), and bound every complex a little too weakly.", "charges_and_bond_orders": "Charges, Wiberg's bond orders (both in intrinsic atomic orbitals) and frontier levels are ωB97M-V's in SMD. Atoms are numbered by their lines in that point's own structure, and angles are in degrees.", "free_energies": "A free energy adds to each method's energy the zero-point and thermal terms of a rigid rotor and harmonic oscillator, with Grimme's free-rotor entropy for soft modes, at 1 mol/L. Each state is the lowest arrangement that was found for it, with no symmetry number or entropy of conformers, so values are for one bond. Changes of conformer and of hydrogen bonds, the moves of protons away from an intermediate's centre or within the reactants' and products' complexes, and a metal's uptake of water are all taken to be fast.", "barriers_and_rates": "The barrier is the largest rise in free energy along the path, from the separate reactants, their complex, or any intermediate that is reached before that rise's top. B3LYP-D4, with estimated thermal terms, judges which minima off the path are so reached. But where such a minimum seemed deep enough to raise the barrier, and its way in lay within about 30 kJ/mol of that top, ωB97M-V at 25 °C settles it for all methods. Every method's barrier is along the path that is lowest by ωB97M-V, which needn't be its own lowest. Rates are Eyring's, with no tunnelling or recrossing. The continuum is that of pure water at 25 °C at every temperature, which is a rough stand-in for a hot or concentrated bath, and its own entropy is counted in the energy. Bringing molecules together costs a gas's entropy here, so a barrier from the separate reactants probably grows too fast with temperature, by roughly 15 kJ/mol in 100 K, and these rates give no reliable activation energy."}, "known_errors": "These calculations missed their check against measurements, in every method. On 31 measured rates of molecules in water, ωB97M-V's barriers are 13 kJ/mol (17%) off on average, which is over a hundredfold in rate. It orders 49 of 53 clearly different pairs of molecules' rates rightly, but its differences are about as far off as the measured ones are large. Against 19 etch rates of Si, Ge and their compounds, each taken as one site's barrier, it's 27 kJ/mol (30%) off, and orders only 16 of 21 clear pairs rightly, so it doesn't predict selectivities. Its 22 activation energies are 30 kJ/mol (51%) too low on average. No molecule tested an oxidation, fluoride's attack on Si, or any bond of Si or Ge but Si–O, and nothing tested HfO₂, ZrO₂, a low-k film or any III–V compound but AlN. For metals, ωB97M-V's barriers are 15 kJ/mol (29%) too low on average for eight exchanges on dissolved Al and Ga. Against nine etch rates of metals' oxides they are 44 (54%) too low, and order only 8 of 14 clear pairs rightly. Water's own path also runs in such a bath, so a barrier above water's doesn't mean that this etchant slows the step. In our own tests, three new searches in place of the one, with an earlier and less thorough way of following them up, moved 102 barriers by 4 kJ/mol (6%) on average, 13 of them by over 10, and by at most 26. Converging and vibrating the structures again in a triple-zeta basis on every atom moved 21 smaller cases' barriers by 1.2 kJ/mol (1.4%) on average, and by at most 4. The forces leave out the grid's response. Adding it, on a finer grid, moved 34 structures' free energies by 0.3 kJ/mol on average (0.4% of a typical barrier), and by at most 3.", "separate_reactants": {"about": "The zero of every level is the cluster alone at 1 mol/L, and the etchant together with its waters at 1 mol/L, each in the continuum. Its metal has taken up no more water there, so the other levels include any that it then binds.", "cluster": {"centre": "Sn6", "centre's_charge": 2.06, "centre's_neighbours": [{"atoms": "Sn6–O5", "group": "O(Si), which leaves", "length_ang": 1.978, "bond_order": 0.63, "charge": -1.03, "hydrogen_bonds_accepted": 0}, {"atoms": "Sn6–O7", "group": "OH", "length_ang": 1.991, "bond_order": 0.67, "charge": -0.89, "hydrogen_bonds_accepted": 1, "angle_from_the_leaving_atom": 98}, {"atoms": "Sn6–O8", "group": "OH", "length_ang": 1.969, "bond_order": 0.74, "charge": -0.9, "hydrogen_bonds_accepted": 0, "angle_from_the_leaving_atom": 113}, {"atoms": "Sn6–O9", "group": "OH", "length_ang": 1.967, "bond_order": 0.74, "charge": -0.9, "hydrogen_bonds_accepted": 0, "angle_from_the_leaving_atom": 111}], "highest_filled_eV": -11.236, "lowest_empty_eV": -0.272}, "etchant_with_its_waters": {"molecules": "H₃O⁺ + 3 H₂O", "highest_filled_eV": -12.24, "imaginary_modes_counted_as_real_per_cm": ["30i"]}}, "mechanism": "hydrolysis, in which the metal's uptake of water isn't counted as a step of its own", "lowest_path_found": [{"point": "the reactants' complex", "molecules": "SiSnH₁₁O₉⁺ + 2 H₂O", "free_energy_at_25_C_kJ_per_mol": {"ωB97M-V": -42.9, "PBE0-D3(BJ)": -32.3, "r²SCAN-D4": -46.4, "LC-ωPBE-D3(BJ)": -36.5, "ωB97M-V in C-PCM": -51.8}, "energy_without_thermal_terms_by_ωB97M-V_kJ_per_mol": -126.6, "centre": "Sn6", "centre's_charge": 2.0, "centre's_neighbours": [{"atoms": "Sn6–O5", "group": "O(Si), which leaves", "length_ang": 2.008, "bond_order": 0.55, "charge": -1.04, "hydrogen_bonds_accepted": 0}, {"atoms": "Sn6–O7", "group": "OH", "length_ang": 2.008, "bond_order": 0.64, "charge": -0.95, "hydrogen_bonds_accepted": 0, "angle_from_the_leaving_atom": 97}, {"atoms": "Sn6–O8", "group": "OH₂", "length_ang": 2.173, "bond_order": 0.35, "charge": -0.71, "hydrogen_bonds_accepted": 0, "angle_from_the_leaving_atom": 86}, {"atoms": "Sn6–O9", "group": "OH₂", "length_ang": 2.214, "bond_order": 0.33, "charge": -0.71, "hydrogen_bonds_accepted": 0, "angle_from_the_leaving_atom": 89}, {"atoms": "Sn6–O11", "group": "OH₂", "length_ang": 2.188, "bond_order": 0.34, "charge": -0.72, "hydrogen_bonds_accepted": 0, "angle_from_the_leaving_atom": 85}, {"atoms": "Sn6–O12", "group": "OH", "length_ang": 2.003, "bond_order": 0.65, "charge": -0.94, "hydrogen_bonds_accepted": 0, "angle_from_the_leaving_atom": 167}]}, {"point": "saddle 1", "what": "Between the two ends of its descents, Sn6–O5 breaks.", "unstable_mode_per_cm": "68i", "that_mode_mostly_changes": ["O5–Sn6"], "free_energy_at_25_C_kJ_per_mol": {"ωB97M-V": 2.2, "PBE0-D3(BJ)": 7.3, "r²SCAN-D4": -1.5, "LC-ωPBE-D3(BJ)": 8.2, "ωB97M-V in C-PCM": 5.9}, "energy_without_thermal_terms_by_ωB97M-V_kJ_per_mol": -80.6, "centre": "Sn6", "centre's_charge": 2.0, "centre's_neighbours": [{"atoms": "Sn6–O5", "group": "OH(Si), which leaves", "length_ang": 2.994, "bond_order": 0.06, "charge": -0.91, "hydrogen_bonds_accepted": 1}, {"atoms": "Sn6–O7", "group": "OH", "length_ang": 1.994, "bond_order": 0.65, "charge": -0.87, "hydrogen_bonds_accepted": 1, "angle_from_the_leaving_atom": 75}, {"atoms": "Sn6–O8", "group": "OH₂", "length_ang": 2.187, "bond_order": 0.36, "charge": -0.71, "hydrogen_bonds_accepted": 0, "angle_from_the_leaving_atom": 83}, {"atoms": "Sn6–O9", "group": "OH₂", "length_ang": 2.174, "bond_order": 0.36, "charge": -0.71, "hydrogen_bonds_accepted": 0, "angle_from_the_leaving_atom": 92}, {"atoms": "Sn6–O11", "group": "OH", "length_ang": 1.977, "bond_order": 0.7, "charge": -0.92, "hydrogen_bonds_accepted": 0, "angle_from_the_leaving_atom": 65}, {"atoms": "Sn6–O12", "group": "OH", "length_ang": 1.978, "bond_order": 0.71, "charge": -0.92, "hydrogen_bonds_accepted": 0, "angle_from_the_leaving_atom": 170}]}, {"point": "the products' complex", "molecules": "SnH₉O₆⁺ + SiH₄O₄ + H₂O", "free_energy_at_25_C_kJ_per_mol": {"ωB97M-V": -25.7, "PBE0-D3(BJ)": -16.8, "r²SCAN-D4": -31.1, "LC-ωPBE-D3(BJ)": -17.5, "ωB97M-V in C-PCM": -25.4}, "energy_without_thermal_terms_by_ωB97M-V_kJ_per_mol": -107.9, "centre": "Sn6", "centre's_charge": 1.99, "centre's_neighbours": [{"atoms": "Sn6–O5", "group": "OH(Si), which leaves", "length_ang": 4.137, "bond_order": 0, "charge": -0.95, "hydrogen_bonds_accepted": 0}, {"atoms": "Sn6–O7", "group": "OH", "length_ang": 2.022, "bond_order": 0.6, "charge": -0.89, "hydrogen_bonds_accepted": 1}, {"atoms": "Sn6–O8", "group": "OH₂", "length_ang": 2.203, "bond_order": 0.34, "charge": -0.71, "hydrogen_bonds_accepted": 0}, {"atoms": "Sn6–O9", "group": "OH₂", "length_ang": 2.202, "bond_order": 0.34, "charge": -0.71, "hydrogen_bonds_accepted": 0}, {"atoms": "Sn6–O10", "group": "OH₂", "length_ang": 2.232, "bond_order": 0.33, "charge": -0.71, "hydrogen_bonds_accepted": 0}, {"atoms": "Sn6–O11", "group": "OH", "length_ang": 2.01, "bond_order": 0.61, "charge": -0.88, "hydrogen_bonds_accepted": 1}, {"atoms": "Sn6–O12", "group": "OH", "length_ang": 2.0, "bond_order": 0.65, "charge": -0.93, "hydrogen_bonds_accepted": 0}]}], "barrier": {"at_25_C_kJ_per_mol": {"ωB97M-V": 45.2, "PBE0-D3(BJ)": 39.6, "r²SCAN-D4": 44.9, "LC-ωPBE-D3(BJ)": 44.6, "ωB97M-V in C-PCM": 57.7}, "range_over_the_methods_kJ_per_mol": 18.1, "that_range_as_percent_of_ωB97M-V's_barrier": 40, "by_ωB97M-V_it_runs": "from the reactants' complex to saddle 1", "its_parts_by_ωB97M-V_kJ_per_mol": {"energy_in_a_vacuum": 83.3, "the_continuum": -37.4, "zero_point_energy": -1.4, "thermal_enthalpy": -1.7, "minus_T_times_entropy": 2.4}, "the_same_rise_by_the_structures'_B3LYP-D4_kJ_per_mol": 43.4}, "rates": [{"celsius": 25, "barrier_by_ωB97M-V_kJ_per_mol": 45.2, "log10_of_the_rate_per_second_with_1_mol_per_L_of_etchant": {"ωB97M-V": 4.9, "PBE0-D3(BJ)": 5.8, "r²SCAN-D4": 4.9, "LC-ωPBE-D3(BJ)": 5.0, "ωB97M-V in C-PCM": 2.7}}, {"celsius": 80, "barrier_by_ωB97M-V_kJ_per_mol": 45.8, "log10_of_the_rate_per_second_with_1_mol_per_L_of_etchant": {"ωB97M-V": 6.1, "PBE0-D3(BJ)": 6.9, "r²SCAN-D4": 6.1, "LC-ωPBE-D3(BJ)": 6.2, "ωB97M-V in C-PCM": 4.2}}, {"celsius": 160, "barrier_by_ωB97M-V_kJ_per_mol": 47.1, "log10_of_the_rate_per_second_with_1_mol_per_L_of_etchant": {"ωB97M-V": 7.3, "PBE0-D3(BJ)": 7.9, "r²SCAN-D4": 7.3, "LC-ωPBE-D3(BJ)": 7.3, "ωB97M-V in C-PCM": 5.8}}], "net_reaction": {"about": "That bond's reaction with the neutral reagent, between separate molecules in the continuum with no explicit water, each at 1 mol/L but for water, which is pure. Against eight measured equilibria, ωB97M-V's net reactions are 28 kJ/mol (109%) too favourable for the four in which HF replaces a borate's OH, and 6 (47%) off on average for the rest.", "smiles": "O + O[Si](O)(O)[O][Sn]([OH])([OH])[OH] >> O[Si](O)(O)O + [OH][Sn]([OH])([OH])[OH]", "free_energy_at_25_C_kJ_per_mol": {"ωB97M-V": -6.4, "PBE0-D3(BJ)": -5.8, "r²SCAN-D4": -7.1, "LC-ωPBE-D3(BJ)": -4.6, "CCSD(T)": -5.3, "ωB97M-V in C-PCM": -5.3}, "energy_without_thermal_terms_by_ωB97M-V_kJ_per_mol": 20.4}, "starts_in_the_search": 11855, "series": ["M(OH)₃–OSi(OH)₃, in which what changes is the element M", "Sn(OH)₃–OSi(OH)₃ with each etchant"], "structures_ang": {"the separate cluster": ["O 0.504 0.751 -1.901", "Si 0.842 1.477 -0.471", "O 2.439 1.799 -0.317", "O 0.208 2.984 -0.417", "O 0.300 0.541 0.753", "Sn -0.671 -1.180 0.846", "O -0.505 -1.707 -1.067", "O -2.489 -0.993 1.578", "O 0.161 -2.402 2.144", "H 0.115 -0.151 -1.858", "H 3.061 1.056 -0.338", "H -0.752 3.082 -0.500", "H -1.252 -2.238 -1.394", "H -3.032 -0.382 1.050", "H 1.071 -2.635 1.892"], "the reactants' complex": ["O -1.688 0.204 -2.414", "Si -2.003 0.501 -0.815", "O -3.558 0.043 -0.581", "O -1.892 2.087 -0.442", "O -0.929 -0.378 -0.002", "Sn 0.756 -1.433 -0.282", "O -0.043 -3.248 0.038", "O 1.170 -1.038 1.814", "O 0.351 -1.461 -2.459", "O 0.241 1.203 2.859", "O 1.650 0.495 -0.799", "O 2.626 -2.093 -0.563", "O 0.638 2.515 0.504", "H -2.182 0.653 -3.116", "H -4.015 0.341 0.220", "H -1.003 2.392 -0.137", "H -0.996 -3.178 0.209", "H 0.820 -0.186 2.221", "H -0.433 -0.876 -2.668", "H -0.705 1.142 3.077", "H 0.679 1.465 3.685", "H 2.106 -1.119 2.068", "H 1.333 1.311 -0.289", "H 2.622 0.506 -0.800", "H 0.148 -2.346 -2.811", "H 2.657 -3.061 -0.496", "H 1.106 3.363 0.543", "H 0.546 2.193 1.434"], "saddle 1": ["O 2.242 0.407 -1.184", "Si 0.853 0.620 -2.012", "O 1.115 1.904 -2.994", "O 0.448 -0.651 -2.944", "O -0.376 0.867 -0.945", "Sn -0.248 -0.581 1.672", "O 1.588 0.154 1.416", "O -0.831 1.360 2.492", "O 0.544 -2.366 0.715", "O -0.636 3.128 0.550", "O -1.933 -0.811 0.664", "O -0.471 -1.372 3.471", "O -0.451 -2.897 -1.648", "H 2.122 0.307 -0.204", "H 0.471 2.090 -3.693", "H 0.117 -1.475 -2.514", "H 1.703 1.005 1.872", "H -0.796 2.105 1.814", "H -1.421 -2.952 -1.618", "H 0.121 3.734 0.606", "H 1.513 -2.413 0.643", "H -1.716 1.385 2.897", "H -1.408 3.688 0.367", "H -1.818 -0.316 -0.170", "H 0.162 -2.598 -0.192", "H -0.290 -2.327 3.464", "H -0.156 -3.739 -2.033", "H -0.446 1.742 -0.490"], "the products' complex": ["O 3.198 0.328 -1.043", "Si 3.215 1.436 0.195", "O 2.756 0.613 1.518", "O 4.747 1.970 0.341", "O 2.226 2.685 -0.147", "Sn -0.849 -0.079 -0.283", "O -0.315 1.870 -0.348", "O -2.637 0.292 0.949", "O 0.828 -0.879 -1.466", "O -1.337 -2.243 -0.044", "O 0.268 -0.310 1.372", "O -2.009 -0.206 -1.907", "O -3.766 -2.120 1.107", "H 3.500 0.619 -1.918", "H 1.823 0.256 1.518", "H 4.936 2.738 0.901", "H -0.759 2.343 -1.071", "H -3.189 -0.528 1.103", "H -3.917 -2.532 1.973", "H -1.273 -2.767 -0.861", "H 1.730 -0.466 -1.331", "H -2.449 0.672 1.825", "H -2.243 -2.407 0.335", "H 0.256 -1.230 1.680", "H 0.661 -0.882 -2.425", "H -2.088 0.664 -2.332", "H -4.573 -2.284 0.592", "H 1.259 2.450 -0.232"]}, "run_times": ["search by a learned potential (OrbMol-v2) plus a model of solvation (28 atoms): 756 s on 32 vCPUs (AMD EPYC).", "convergence of saddles, with the descents to their ends, by B3LYP-D4 in C-PCM water, in PySCF (28 atoms): 787 s on 16 vCPUs (Intel Xeon).", "relaxation of the lowest candidates by B3LYP-D4 in C-PCM water, in PySCF, 3 runs (28 atoms): 524 to 543 s each on 16 vCPUs (AMD EPYC, Intel Xeon).", "search by a learned potential (OrbMol-v2) plus a model of solvation, 5 runs (13 to 28 atoms): 116 to 975 s each on 16 vCPUs (AMD EPYC, Intel Xeon).", "vibrations by B3LYP-D4 in C-PCM water, in PySCF, 4 runs (28 atoms): 623 to 743 s each on 32 vCPUs (AMD EPYC, Intel Xeon).", "def2-TZVPD single points in PySCF, in four functionals in SMD water, and in ωB97M-V also in C-PCM and a vacuum, 4 runs (28 atoms): 760 to 943 s each on 8 vCPUs (AMD EPYC, Intel Xeon).", "relaxation of the lowest candidates by B3LYP-D4 in C-PCM water, in PySCF (15 atoms): 231 s on 8 vCPUs (AMD EPYC).", "vibrations by B3LYP-D4 in C-PCM water, in PySCF (15 atoms): 227 s on 16 vCPUs (AMD EPYC).", "relaxation of the lowest candidates by B3LYP-D4 in C-PCM water, in PySCF, 4 runs (3 to 13 atoms): 17 to 108 s each on 4 vCPUs (AMD EPYC).", "vibrations by B3LYP-D4 in C-PCM water, in PySCF, 4 runs (3 to 13 atoms): 7 to 149 s each on 4 vCPUs (AMD EPYC, Intel Xeon).", "search by a learned potential (OrbMol-v2) plus a model of solvation, 3 runs (3 to 9 atoms): 10 to 208 s each on 4 vCPUs (AMD EPYC).", "def2-TZVPD single points in PySCF, in four functionals in SMD water, and in ωB97M-V also in C-PCM and a vacuum, 5 runs (3 to 15 atoms): 18 to 347 s each on 4 vCPUs (AMD EPYC, Intel Xeon)."]}